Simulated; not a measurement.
{"formula": "AgGa2", "space_group": "I4/mcm", "property": "optical response and colour of a metal", "method": {"name": "r²SCAN", "program": "dft", "known_error": "In our tests on 21 metals, its reflectance near 633 nm missed the measured one by 4 percentage points in the median, but by 19 to 28 in copper, TiN and AuAl₂, and in an earlier test by 38 in VN."}, "notes": ["The spectrum is that of independent particles, without local fields or spin–orbit coupling. The free electrons' damping isn't calculated, but taken as 0.1 eV. The transitions between bands are smeared by 0.1 eV, and their lifetimes, which would smooth peaks and dips, are left out.", "A reflectance is a flat surface's at normal incidence, and the colour is that of its mirror reflection in daylight. They and ε are means over polarisations. The film is free-standing and has that mean ε, and the sunlight is AM1.5G. The sphere is far smaller than the wavelength, and a value for a range is a mean over photon energy.", "r²SCAN puts the filled d bands of Ag too high, so any transitions from them begin too low, in a true metal by some tenths of an eV.", "The lowest plasmon is taken as the first energy at which ε₁ rises through zero with an ε₂ under 2, or under 5 if that zero is sharp. The strongest peak of energy loss can lie far higher. Over 8 eV ε₁ often grazes zero, so the plasmon can be many eV wide, and another zero could have counted. Its energy hasn't been tested against measurement."], "values": {"unscreened_plasma_energy_of_free_electrons_eV": 7.67, "least_unscreened_plasma_energy_over_polarisations_eV": 7.29, "polarisation_of_plasmon_and_onset": "none, as they are those of the mean ε", "lowest_plasmon_eV": 13.12, "interband_onset_eV": null, "reflectance_percent": {"450 nm": 80, "550 nm": 80, "633 nm": 80, "650 nm": 80}, "permittivity_at_633_nm": {"ε1": -29, "ε2": 25}, "interband_ε2": {"0.5 eV": 127, "0.75 eV": 72, "1 eV": 56, "1.25 eV": 47, "1.5 eV": 35, "2 eV": 23, "3 eV": 8.7, "5 eV": 3.2}, "plasmonic_quality_−ε1/ε2_at_633_nm": 1.2, "colour_CIELAB": {"L*": 92, "a*": -1, "b*": 0, "C*": 1}, "sunlight_absorbed_by_an_opaque_piece_percent": 19, "daylight_through_a_10_nm_film_percent": 14, "width_of_hyperbolic_range_eV": 0.0, "absorption_of_a_small_sphere_in_water_um2_per_um3": {"400 to 700 nm": 7.9, "700 to 1350 nm": 2.0}, "mean_interband_ε2_from_800_to_2500_nm": 62}, "structure": {"cell": {"a": 6.319, "c": 5.41}, "sites": [["Ag", "4a", 0, 0, 0.25], ["Ga", "8h", 0.1441, 0.6441, 0]], "relaxed_in": "r²SCAN", "starting_structure": "a guess, made by putting other elements into another crystal's structure, and relaxing or resizing it with learned potentials"}, "ground_state": {"method": "r²SCAN", "program": "dft", "energy_above_hull_meV_per_atom": 114, "magnetic_order": "none"}, "notes_on_the_results": {"notes": ["The free electrons' plasma energy is 7.67 eV (7.9 across c and 7.3 along c). With the transitions between bands, the lowest plasmon lies at 13.12 eV, where the mean ε₁ rises through zero and ε₂, with the free electrons' part, is 0.75.", "The mean ε₂ of the transitions between bands is already over 1 at 0.3 eV, the lowest energy that is looked at, so no onset is given. A clear window, in which it stays under 1 just above the plasmon, is looked for only where the plasmon lies under 5 eV.", "The absorption of a small sphere of it in water has no strong, clear peak between 0.5 and 5 eV, but rises to 140 μm² per μm³ by 5 eV. The sphere's plasmon needs ε₁ near −3.5 and a small ε₂.", "The remaining notes are on the crystal's structure and ground state.", "Another structure of this formula, one built by analogy with a form of CuGa₂, in space group P4/mmm, lies 60 meV per atom below the crystal."]}, "run_times": {"this_property": ["r²SCAN single point with independent-particle optics (6 atoms, 576 k-points, 288-point k-mesh for the optics, 80 bands, k·p interpolation between the k-points): 63 s on 4 vCPUs (Intel Xeon)."]}}